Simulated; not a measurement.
{"formula": "K2TiF8", "space_group": "C2/m", "property": "orbital make-up of the electronic states", "method": {"name": "r²SCAN, with Löwdin's projections of the states", "program": "our DFT code", "known_error": "In our tests on 61 crystals, our DFT code and VASP agreed within 0.05 eV on a centre and 1 point on a share nine times in ten, but another choice of orbitals often changes a share by 10 to 60% of itself, and typically moves a centre by 0.1 eV, or by 0.3 for an early metal's d and 0.7 for a metal's p."}, "notes": ["Our DFT code projects the states on free atoms' orbitals, made orthogonal by Löwdin's method, and our own script averages over energy, so counts and shares are approximate.", "A shell's centre is the mean energy of the middle 80% of its filled states, over all its element's atoms, and its marks are the means around their 10% and 90% points. Its count includes its share of the bonds, so a formally empty shell has one too.", "What a shell has below the lowest energy that is counted, as in the 2s bands of N, O and F, is left out, so its count can be short.", "Energies are from the valence-band top, and states are counted down to −12 eV, or −17 for K 3p. A shell may have gaps between its marks, so its centre is a mean and needn't be a level. Weight in a distant band can pull a mark far out, and the centre too.", "The shares of the highest filled and the lowest empty state are means over any states that are degenerate with them. Those within 0.3 eV can differ, since a flatter band nearby can outweigh that state.", "The rest of the states lies in shells that aren't named, such as most elements' outer s, or in no orbital, as between the atoms. Most metals' empty p shells aren't projected on, so their neighbours' counts and shares take in part of that weight.", "The remaining notes are on the crystal's structure and ground state.", "The gap of a halide in r²SCAN is typically 25 to 35% too narrow, by our tests."], "values": {"filled_shells": {"K 3p": {"electrons_per_atom": 6.0, "centre_eV": -9.14, "lower_mark_eV": -9.2, "upper_mark_eV": -9.1}, "Ti 3d": {"electrons_per_atom": 1.8, "centre_eV": -2.31, "lower_mark_eV": -2.6, "upper_mark_eV": -2.1}, "F 2p": {"electrons_per_atom": 5.4, "centre_eV": -1.43, "lower_mark_eV": -4.2, "upper_mark_eV": -0.2}}, "shares_within_0.3_eV_of_the_valence_band_top_percent": {"F 2p": 99, "the rest": 1}, "shares_within_0.3_eV_of_the_conduction_band_bottom_percent": {"F 2p": 93, "Ti 3d": 1, "the rest": 6}, "shares_of_the_highest_filled_state_percent": {"F 2p": 100}, "shares_of_the_lowest_empty_state_percent": {"F 2p": 91, "Ti 3d": 2, "the rest": 7}}, "structure": {"cell": {"a": 10.574, "b": 5.844, "c": 6.538, "beta": 118.84}, "sites": [["K", "4i", 0.252, 0, 0.7531], ["Ti", "2a", 0, 0, 0], ["F", "4i", 0.165, 0, 0.2988], ["F", "4i", 0.4248, 0, 0.4603], ["F", "8j", 0.0838, 0.2242, 0.9011]], "relaxed_in": "r²SCAN", "starting_structure": "a calculated one from the Alexandria database"}, "ground_state": {"method": "r²SCAN", "program": "our DFT code", "energy_above_hull_meV_per_atom": 24, "magnetic_order": "none"}, "notes_on_the_results": {"notes": ["The highest energy at which K 3p holds most of the states is −9.05 eV, and the next band begins 2.35 eV above that."]}, "run_times": {"this_property": ["Our DFT code, r²SCAN single point with density of states (11 atoms, 180 k-points, 1,440-point k-mesh for the density of states): 15 s on 16 vCPUs (AMD EPYC)."]}}